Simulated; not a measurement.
{"formula": "Mg2Ag2Au3", "space_group": "C2/m", "property": "orbital make-up of the electronic states", "method": {"name": "r²SCAN, with Löwdin's projections of the states", "program": "our DFT code", "known_error": "In our tests on 61 crystals, our DFT code and VASP agreed within 0.05 eV on a centre and 1 point on a share nine times in ten, but another choice of orbitals often changes a share by 10 to 60% of itself, and typically moves a centre by 0.1 eV, or by 0.3 for an early metal's d and 0.7 for a metal's p."}, "notes": ["Our DFT code projects the states on free atoms' orbitals, made orthogonal by Löwdin's method, and our own script averages over energy, so counts and shares are approximate.", "A shell's centre is the mean energy of the middle 80% of its filled states, over all its element's atoms, and its marks are the means around their 10% and 90% points. Its count includes its share of the bonds, so a formally empty shell has one too.", "Energies are from the Fermi level, and states are counted down to −12 eV. A shell may have gaps between its marks, so its centre is a mean and needn't be a level. Weight in a distant band can pull a mark far out, and the centre too.", "Densities of states are of both spins, and are converged to about 5%, except beside narrow peaks and in dips. Those at the Fermi level are averaged over about 0.1 eV, so beside a steep edge they take in its tail.", "These states are calculated without spin–orbit coupling, which would split Au 5d."], "caution": "Some of these results are doubtful; see the notes after them.", "values": {"filled_shells": {"Ag 4d": {"electrons_per_atom": 9.9, "centre_eV": -5.05, "lower_mark_eV": -6.4, "upper_mark_eV": -3.6}, "Au 5d": {"electrons_per_atom": 9.8, "centre_eV": -4.76, "lower_mark_eV": -6.3, "upper_mark_eV": -3.1}}, "states_at_the_fermi_level_per_eV_per_atom": 0.25, "mean_states_per_eV_per_atom_in_ranges_from_the_fermi_level": {"−1.5 to 0 eV": 0.27, "−0.3 to 0 eV": 0.25, "0 to 0.3 eV": 0.26, "0 to 1.5 eV": 0.26}, "shares_at_the_fermi_level_percent": {"Au 5d": 9, "Ag 4d": 4, "the rest": 87}, "states_at_the_fermi_level_per_eV_per_atom_of_its_element": {"Ag 4d": 0.035, "Au 5d": 0.051}}, "structure": {"cell": {"a": 9.14, "b": 4.121, "c": 6.576, "beta": 99.09}, "sites": [["Mg", "4i", 0.2928, 0, 0.8368], ["Ag", "4i", 0.4222, 0, 0.279], ["Au", "2a", 0, 0, 0], ["Au", "4i", 0.1413, 0, 0.4268]], "relaxed_in": "r²SCAN", "starting_structure": "a calculated one from the Alexandria database"}, "ground_state": {"method": "r²SCAN", "program": "our DFT code", "energy_above_hull_meV_per_atom": 53, "magnetic_order": "none"}, "notes_on_the_results": {"notes": ["Within 1.5 eV of the Fermi level the density of states, per eV and atom and averaged over about 0.1 eV, is highest (0.29) at −1.10 eV. Within 1.5 eV of the Fermi level it is lowest (0.25) at +1.10 eV.", "The rest of the states lies in shells that aren't named, such as most elements' outer s, or in no orbital, as between the atoms. At the Fermi level it is so large that the named shells are a poor description. Most metals' empty p shells aren't projected on, so their neighbours' counts and shares take in part of that weight."]}, "run_times": {"this_property": ["Our DFT code, r²SCAN single point with density of states (7 atoms, 600 k-points, 3,240-point k-mesh for the density of states): 23 s on 16 vCPUs (AMD EPYC)."]}}